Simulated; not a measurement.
{"formula": "Y4NSeS2", "space_group": "P2/m", "property": "optical response and colour of a metal", "method": {"name": "r²SCAN", "program": "dft", "known_error": "In our tests on 21 metals, its reflectance near 633 nm missed the measured one by 4 percentage points in the median, but by 19 to 28 in copper, TiN and AuAl₂, and in an earlier test by 38 in VN."}, "notes": ["The spectrum is that of independent particles, without local fields or spin–orbit coupling. The free electrons' damping isn't calculated, but taken as 0.1 eV. The transitions between bands are smeared by 0.1 eV, and their lifetimes, which would smooth peaks and dips, are left out.", "A reflectance is a flat surface's at normal incidence, and the colour is that of its mirror reflection in daylight. They and ε are means over polarisations. The film is free-standing and has that mean ε, and the sunlight is AM1.5G. The sphere is far smaller than the wavelength, and a value for a range is a mean over photon energy. The dip is the lowest clear local minimum from 390 to 750 nm, and its place is only rough.", "The lowest plasmon is taken as the first energy at which ε₁ rises through zero with an ε₂ under 2, or under 5 if that zero is sharp. The strongest peak of energy loss can lie far higher."], "values": {"unscreened_plasma_energy_of_free_electrons_eV": 3.41, "least_unscreened_plasma_energy_over_polarisations_eV": 2.66, "polarisation_of_plasmon_and_onset": "in the direction in which the crystal conducts best", "lowest_plasmon_eV": 2.55, "interband_onset_eV": null, "width_of_clear_window_above_plasmon_eV": 0.0, "reflectance_percent": {"450 nm": 14, "550 nm": 49, "633 nm": 57, "650 nm": 58}, "permittivity_at_633_nm": {"ε1": -3.4, "ε2": 7.3}, "dip_in_reflectance": {"wavelength_nm": 420, "reflectance_percent": 12}, "interband_ε2": {"0.5 eV": 33, "0.75 eV": 29, "1 eV": 20, "1.25 eV": 16, "1.5 eV": 13, "2 eV": 6.9, "3 eV": 2.2, "5 eV": 5.6}, "plasmonic_quality_−ε1/ε2_at_633_nm": 0.47, "colour_CIELAB": {"L*": 74, "a*": -2, "b*": 45, "C*": 45}, "sunlight_absorbed_by_an_opaque_piece_percent": 49, "daylight_through_a_10_nm_film_percent": 60, "width_of_hyperbolic_range_eV": 0.0, "absorption_of_a_small_sphere_in_water_um2_per_um3": {"400 to 700 nm": 34, "700 to 1350 nm": 7.8}, "mean_interband_ε2_from_800_to_2500_nm": 22}, "structure": {"cell": {"a": 6.632, "b": 3.8, "c": 6.81, "beta": 108.86}, "sites": [["Y", "2m", 0.2378, 0, 0.786], ["Y", "2n", 0.2203, 0.5, 0.2106], ["N", "1a", 0, 0, 0], ["Se", "1f", 0, 0.5, 0.5], ["S", "1e", 0.5, 0.5, 0], ["S", "1g", 0.5, 0, 0.5]], "relaxed_in": "r²SCAN", "starting_structure": "a calculated one from the Alexandria database"}, "ground_state": {"method": "r²SCAN", "program": "dft", "energy_above_hull_meV_per_atom": 82, "magnetic_order": "none"}, "notes_on_the_results": {"notes": ["The free electrons' plasma energy is 3.41 eV (3.9 along a, 3.6 along b and 2.7 perpendicular to the ab plane). The plasmon is given for light polarised in the direction in which the crystal conducts best. With the transitions between bands, the lowest plasmon lies at 2.55 eV, where that polarisation's ε₁ rises through zero and ε₂, with the free electrons' part, is 1.7.", "Up to 8 eV, the mean ε₂ of the transitions between bands has a local peak of 35 at 0.6 eV. For light polarised in the direction in which the crystal conducts best, the ε₂ of the transitions between bands is already over 1 at 0.3 eV, the lowest energy that is looked at, so no onset is given. It is over 1 at the plasmon, so no clear window, in which it would stay under 1, opens there.", "At 633 nm, by axis, ε is −6.0 + 4.9i along b, −5.0 + 4.7i at 5° from a and 0.70 + 12i nearly perpendicular to the ab plane. Depending on the polarisation, the reflectance runs from 45 to 65%, a contrast of 19 points by the unrounded values.", "Between 0.5 and 5 eV, a small sphere of it in water absorbs with its most prominent peak at 2.25 eV, where its cross-section for each volume is 61 μm² per μm³ and ε is −2.9 + 2.9i for the polarisation that absorbs most. The sphere's plasmon needs ε₁ near −3.5 and a small ε₂.", "From 0.66 eV to 2.01 eV, ε₁ is negative for one polarisation and positive for another, and that is the widest of several such stretches. But to count as hyperbolic it has to be larger in size than ε₂ in both, and no such range is 0.05 eV wide. Within that stretch it comes nearest at 1.12 eV, where ε is −17 + 18i along a and 14 + 11i perpendicular to the ab plane."]}, "run_times": {"this_property": ["r²SCAN single point with independent-particle optics (8 atoms, 384 k-points, 192-point k-mesh for the optics, 106 bands, k·p interpolation between the k-points): 82 s on 4 vCPUs (AMD EPYC)."]}}